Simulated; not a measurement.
{"formula": "MgTi2O5", "space_group": "Cmcm", "property": "a calculation that gave no result", "of": "the cohesive energy, and the share of it that comes from correlation", "method": {"name": "AFQMC on cohesion, starting from the crystal as relaxed in r²SCAN", "program": "Our DFT code; VASP 6.6.1", "in_general": "Auxiliary-field quantum Monte Carlo (AFQMC), without a constraint, in a supercell of up to 168 electrons, carried to the infinite crystal by Hartree–Fock and the random-phase approximation (RPA). It leaves out vibrations and spin–orbit coupling. Our DFT code does the random walk, with harder atomic datasets than a ground state's, at their own cutoff. VASP gives Hartree–Fock and the RPA. Our own scripts choose the supercells, extrapolate in the basis and the k-mesh, and add the parts.", "caveats": ["Real samples have Mg and Ti partly exchanged. This is the fully ordered structure."]}, "notes": ["Its times may leave out other runs that it had begun."], "structure": {"cell": {"a": 3.728, "b": 9.724, "c": 10.015}, "sites": [["Mg", "4c", 0, 0.196, 0.25], ["Ti", "8f", 0, 0.1328, 0.5672], ["O", "4c", 0, 0.7833, 0.25], ["O", "8f", 0, 0.0465, 0.113], ["O", "8f", 0, 0.3137, 0.0623]], "relaxed_in": "r²SCAN", "starting_structure": "a calculated one from the Materials Project"}, "notes_on_the_results": {"notes": ["Our DFT code calculated the energy by auxiliary-field quantum Monte Carlo (AFQMC) for the structure that r²SCAN relaxed, in a supercell of 16 atoms at one k-point, with a basis made from PBEsol's orbitals. VASP carried it to the infinite crystal by the random-phase approximation (RPA) on Hartree–Fock orbitals. There is no value, since the walk, which has no constraint, lost its mean phase in this supercell, so that its energy may be off by more than its error. Its energies give a cohesive energy of 6.25 ± 0.12 eV per atom, which is too unsure to count as a value. On the same structure, Hartree–Fock gives 3.84 eV per atom, and with the RPA's correlation on its orbitals it gives 5.73."]}, "run_times": {"this_calculation": ["Our DFT code, PBEsol ground state (16 atoms, 24 k-points): 17 s on 4 vCPUs (Intel Xeon).", "Our DFT code, free-projection AFQMC energy with its PBEsol orbitals (16 atoms, 1 k-point, 80 correlated electrons, 260 orbitals, statistical error of 1.8 meV per atom): 12 min on 32 vCPUs (AMD EPYC).", "Our DFT code, free-projection AFQMC energy with its PBEsol orbitals (16 atoms, 1 k-point, 80 correlated electrons, 480 orbitals, statistical error of 1.2 meV per atom): 52 min on 60 vCPUs (AMD EPYC)."]}}